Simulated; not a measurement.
{"formula": "Zn3InGaO6", "space_group": "Cm", "property": "band gap", "method": {"name": "HSE06, without phonons or spin–orbit coupling, but for the values that name the coupling", "program": "dft", "known_error": "In our tests on 31 oxides and halides of Zn, Cd, Ga, In, Ge, Sn or Sb, HSE06's gap was nearly always narrower than the measured one, by 0.55 eV on average."}, "notes": ["HSE06's band edges were sought on its k-mesh, at points where the ground state's bands lie at or near their edges, and where its own levels pointed to a narrower gap. So a place that symmetry doesn't fix is usually taken from those bands, and is only rough.", "Coordinates of k are in the reciprocal axes of the conventional cell."], "values": {"band_gap_eV": 2.71, "gap_type": "indirect, but nearly direct", "valence_top_at": "near k = (0.93, 0.12, 0.11)", "conduction_bottom_at": "Γ", "least_direct_gap_eV": 2.74, "least_direct_gap_at": "Γ", "band_gap_with_spin_orbit_eV": 2.7}, "measured": ["Measured on InGaZn3O6 (amorphous): optical gap 2.95 eV (298 K, nominal target composition, film Zn content differs, Tauc plot)."], "structure": {"cell": {"a": 27.829, "b": 3.276, "c": 11.397, "beta": 94.04}, "sites": [["Zn", "2a", 0, 0, 0], ["Zn", "2a", 0, 0, 0.4922], ["Zn", "2a", 0.0903, 0, 0.3397], ["Zn", "2a", 0.1863, 0, 0.0253], ["Zn", "2a", 0.1886, 0, 0.5268], ["Zn", "2a", 0.278, 0, 0.3732], ["Zn", "2a", 0.2821, 0, 0.876], ["Zn", "2a", 0.4981, 0, 0.2429], ["Zn", "2a", 0.4999, 0, 0.7431], ["Zn", "2a", 0.5948, 0, 0.0961], ["Zn", "2a", 0.7778, 0, 0.1225], ["Zn", "2a", 0.7828, 0, 0.6214], ["In", "2a", 0.3889, 0, 0.0594], ["In", "2a", 0.3903, 0, 0.5582], ["In", "2a", 0.8884, 0, 0.3086], ["In", "2a", 0.8918, 0, 0.8096], ["Ga", "2a", 0.0911, 0, 0.8452], ["Ga", "2a", 0.5942, 0, 0.5933], ["Ga", "2a", 0.6843, 0, 0.2747], ["Ga", "2a", 0.6901, 0, 0.7721], ["O", "2a", 0.0188, 0, 0.33], ["O", "2a", 0.0225, 0, 0.8318], ["O", "2a", 0.1011, 0, 0.518], ["O", "2a", 0.1054, 0, 0.0022], ["O", "2a", 0.1743, 0, 0.8415], ["O", "2a", 0.1824, 0, 0.3565], ["O", "2a", 0.2593, 0, 0.0319], ["O", "2a", 0.2604, 0, 0.5415], ["O", "2a", 0.3497, 0, 0.3873], ["O", "2a", 0.3517, 0, 0.8828], ["O", "2a", 0.4273, 0, 0.2324], ["O", "2a", 0.4305, 0, 0.7316], ["O", "2a", 0.5213, 0, 0.0829], ["O", "2a", 0.5242, 0, 0.5825], ["O", "2a", 0.5997, 0, 0.7631], ["O", "2a", 0.6104, 0, 0.2673], ["O", "2a", 0.6706, 0, 0.6137], ["O", "2a", 0.6782, 0, 0.1121], ["O", "2a", 0.7565, 0, 0.286], ["O", "2a", 0.7576, 0, 0.7851], ["O", "2a", 0.8495, 0, 0.1346], ["O", "2a", 0.8525, 0, 0.6379], ["O", "2a", 0.9291, 0, 0.9828], ["O", "2a", 0.9295, 0, 0.4825]], "relaxed_in": "r²SCAN", "starting_structure": "a calculated one from the Open Quantum Materials Database"}, "ground_state": {"method": "r²SCAN", "program": "dft", "energy_above_hull_meV_per_atom": 16, "band_gap_eV": 1.51, "magnetic_order": "none"}, "notes_on_the_results": {"notes": ["The gap with spin–orbit coupling is HSE06's, less the 0.01 eV that the coupling takes from the gap in r²SCAN on this structure."]}, "run_times": {"this_property": ["HSE06 single point with band energies (44 atoms, 40 k-points, bands at 4 k-points): 93 s on 32 vCPUs (AMD EPYC).", "r²SCAN+SOC single point with band energies (44 atoms, 40 k-points, with a search for the band edges over many further k-points): 4.2 min on 16 vCPUs (AMD EPYC).", "Together these used 1.9 vCPU-hours.", "Of these, the runs added for a study of the band edges with spin–orbit coupling (methods run: r²SCAN+SOC) used 67 vCPU-minutes.", "A calculation may also rest on runs that weren't added for it."]}}